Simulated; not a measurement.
{"formula": "K3Y2AcO6", "space_group": "C2/m", "property": "relaxed structure and formation energy", "method": {"name": "r²SCAN", "program": "dft", "known_error": "On oxides and halides in our tests, it missed measured formation enthalpies by 0.07 eV per atom and volumes by 1% on average."}, "notes": ["A learned potential took the relaxation's first steps, and DFT finished it. No distortion of lower symmetry was looked for, except any that an order of spins or orbitals brings, so the crystal may be unstable against one.", "The values with spin–orbit coupling rest on a further run, with no atom moved. All the others leave it out.", "The hull is built from a list of measured and predicted phases of these elements, in the same method. Most of those were relaxed by a learned potential and then loosely by DFT, which in a few left the potential's cell as it was.", "In our tests the cohesive energies of 22 transition metals missed by 0.4 eV per atom on average, and a compound carries its elements' errors in proportion.", "A label such as K1 counts that element's sites, in the structure's order.", "The formation energy is relative to bcc K, hcp Y (ferromagnetic in r²SCAN, unlike the real metal; the moments lower that metal by about 40 meV per Y atom), fcc Ac and O₂ molecules.", "Our list of phases has no other structure of this formula, so none was compared.", "Actinium has no stable isotope, so this crystal is radioactive.", "The gap in r²SCAN is typically 20 to 30% too narrow, by our tests.", "With spin–orbit coupling a gap in r²SCAN is usually too narrow, so it needn't be nearer the real one than the gap without."], "values": {"formation_energy_eV_per_atom": -2.904, "energy_above_hull_meV_per_atom": 31, "cohesive_energy_eV_per_atom": 5.52, "band_gap_eV": 4.09, "gap_is_direct": false, "least_direct_gap_eV": 4.15, "density_g_per_cm3": 4.92, "volume_Å3_per_atom": 17.4, "magnetic_order": "none", "formation_energy_with_spin_orbit_eV_per_atom": -2.905, "band_gap_with_spin_orbit_eV": 3.89, "least_direct_gap_with_spin_orbit_eV": 3.95, "dimensions_of_bonding": 3, "is_polar": false, "nearest_neighbours_Å": {"Y–O": 2.29, "Ac–O": 2.49, "K–O": 2.67}, "neighbours": {"K1": "6 O (4 at 2.74 and 2 at 2.89 Å) [KO₆ octahedron, angles 76 to 104°]", "K2": "6 O at 2.67 to 3.01 Å [KO₆ octahedron, uneven bonds, angles 75 to 103°]", "Y": "6 O at 2.29 to 2.35 Å [YO₆ octahedron, angles 81 to 100°]", "Ac": "6 O (4 at 2.49 and 2 at 2.52 Å) [AcO₆ octahedron, angles 78 to 102°]", "O1": "2 Y at 2.35 Å, 1 Ac at 2.52 Å and 3 K (1 at 2.67 and 2 at 2.94 Å)", "O2": "3 Y (1 at 2.29 and 2 at 2.33 Å) and 3 K (2 at 2.82 and 1 at 2.89 Å)", "O3": "1 Y at 2.31 Å, 2 Ac at 2.49 Å and 3 K (2 at 2.74 and 1 at 3.01 Å)"}, "shortest_distances_of_other_pairs_Å": {"Y–Y": 3.46, "K–K": 3.56, "Ac–Ac": 3.57, "K–Y": 3.65, "Y–Ac": 3.66, "K–Ac": 3.75}, "lowest_mixture_of_other_formulas": [{"formula": "KYO2", "space_group": "R-3m", "share_of_atoms": 0.667, "formation_energy_eV_per_atom": -3.015, "structure_is_from": "the Materials Project"}, {"formula": "KAcO2", "space_group": "R-3m", "share_of_atoms": 0.333, "formation_energy_eV_per_atom": -2.775, "structure_is_by_analogy": true}], "energy_above_that_mixture_meV_per_atom": 31}, "structure": {"cell": {"a": 16.233, "b": 3.574, "c": 7.507, "beta": 106.48}, "sites": [["K", "2a", 0, 0, 0], ["K", "4i", 0.3298, 0, 0.6702], ["Y", "4i", 0.3298, 0, 0.157], ["Ac", "2c", 0, 0, 0.5], ["O", "4i", 0.1612, 0, 0.6344], ["O", "4i", 0.1829, 0, 0.049], ["O", "4i", 0.4782, 0, 0.2597]], "relaxed_in": "r²SCAN", "before_relaxation": {"source": "a calculated one from the Alexandria database", "space_group": "C2/m", "cell": {"a": 16.407, "b": 3.604, "c": 7.577, "beta": 106.77}, "sites": [["K", "2a", 0, 0, 0], ["K", "4i", 0.3293, 0, 0.67], ["Y", "4i", 0.3296, 0, 0.1579], ["Ac", "2c", 0, 0, 0.5], ["O", "4i", 0.1603, 0, 0.6335], ["O", "4i", 0.1829, 0, 0.0487], ["O", "4i", 0.4789, 0, 0.2627]]}}, "notes_on_the_results": {"notes": ["Through its 6 O, Y shares edges with 4 Y and 2 Ac. Through its 6 O, Ac shares edges with 4 Y and 2 Ac. That count leaves out K.", "No moments survive from a start with parallel spins.", "The band gap is indirect, from the zone-boundary point k = (0.5, 0.5, 0) to the zone-boundary point k = (1, 0, 0). The least direct gap lies at the zone-boundary point k = (0.5, 0.5, 0). Here k is in the reciprocal axes of the conventional cell."]}, "run_times": {"relaxation_and_ground_state": ["The learned potential PET-MAD, first guess at the structure, which DFT may not use (12 atoms): 14 s on 4 vCPUs (AMD EPYC).", "r²SCAN single point, 3 runs (12 atoms): from 13 s (36 k-points) to 53 s (192 k-points) on 4 vCPUs (Intel Xeon), summing to 1.9 min.", "r²SCAN relaxation (12 atoms, 60 k-points, 8 steps): 34 s on 16 vCPUs (Intel Xeon).", "r²SCAN single point with band energies (12 atoms, 60 k-points, bands at 104 k-points): 13 s on 16 vCPUs (Intel Xeon).", "r²SCAN single point with band energies (12 atoms, 60 k-points, bands at 17 k-points): 22 s on 4 vCPUs (Intel Xeon).", "r²SCAN+SOC single point with band energies, 2 runs (12 atoms, 36 k-points): 27 s (bands at 10 k-points) and 3.4 min (with a search for the band edges over many further k-points) on 16 vCPUs (Intel Xeon).", "Together these used 85 vCPU-minutes."]}}